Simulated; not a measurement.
{"formula": "NiCO3", "space_group": "R-3c", "property": "the elastic constants, and the bulk, shear and Young's moduli", "method": {"name": "small strains, starting from the crystal as relaxed in PBE+U (U = 6.2 eV on Ni)", "program": "our DFT code", "run_in": "PBE+U", "as_run": ["Our DFT code strained the relaxed crystal, in PBE+U."], "by_quantity": ["bulk modulus: PBE+U, Hill's mean"], "in_general": "The cell is strained slightly along each independent direction, its atoms are relaxed, and the elastic constants are read from the stresses, in the ground state's own method and magnetic order. The moduli are Hill's means for a dense polycrystal at 0 K. They say how a perfect crystal gives at first, and nothing of when it yields or breaks. Our DFT code, VASP or ABINIT gives the forces and stresses, and our own scripts fit the constants to them. Outside our DFT code they also relax the atoms, and they correct VASP's stress for its cutoff."}, "notes": ["Our DFT code strained the relaxed crystal, in PBE+U."], "structure": {"cell": {"a": 4.673, "c": 15.021}, "sites": [["Ni", "6b", 0, 0, 0], ["C", "6a", 0, 0, 0.25], ["O", "18e", 0.2767, 0, 0.25]], "relaxed_in": "PBE+U (U = 6.2 eV on Ni)", "starting_structure": "a measured one from the Crystallography Open Database"}, "values": {"bulk_modulus_in_GPa": 122, "shear_modulus_in_GPa": 65, "Young's_modulus_in_GPa": 166}, "notes_on_the_results": {"notes": ["Elastic constants in GPa (atoms relaxed under strains of about 1%, x along a and y in the plane of a and b): C₁₁ = 263, C₁₂ = 91.3, C₁₃ = 70.3, C₃₃ = 152, C₄₄ = 53.7, C₁₄ = 14.9.", "A polycrystal, by Hill's mean: bulk modulus 122 GPa, shear modulus 65.0 GPa, Young's modulus 166 GPa, Poisson's ratio 0.27."]}, "run_times": {"this_calculation": ["Our DFT code, PBE+U relaxation in a fixed cell for the elastic constants, 5 runs (10 atoms, 200 k-points, spin-polarised): from 4 s (3 steps) to 26 s (6 steps) on 16 vCPUs (AMD EPYC), summing to 81 s."]}}